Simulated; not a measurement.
{"formula": "BN", "crystal": "cubic BN", "space_group": "F-43m", "property": "how much a point defect lowers the lattice thermal conductivity", "of": {"defect": "Fe between the atoms", "charge": 1, "unpaired_electrons": 1, "masses_amu": {"Fe": 55.8}, "1e20_per_cm3_as_percent_of_the_atoms": 0.059}, "series": ["Defects between the atoms in cubic BN, at a charge of +1, as scatterers of heat", "Fe between the atoms in cubic BN, at each charge, as a scatterer of heat", "Fe between the atoms in different crystals, at a charge of +1, as a scatterer of heat"], "method": {"programs": "VASP 6.6.1 for the forces, phono3py 4.13 for three-phonon scattering and the Boltzmann equation, FourPhonon 1.3 for four-phonon scattering, and our own scripts for the sum over the three lowest branches, isotope scattering (by Tamura's formula), relaxations, force constants and T-matrix", "steps": ["The defect's spin and starting structure were taken from a separate search of ours in VASP, among several structures. By that search's energies in r²SCAN, set against HSE06's band edges, this is its stable charge for Fermi levels from 2.64 to 3.71 eV above the valence-band top, in a gap of 5.79 eV.", "It was relaxed in r²SCAN in supercells of 64 and 216 sites, and from r²SCAN's structure in HSE06 and in PBEsol in 64, each at that method's own lattice constants, in a uniform background charge, with its spin held. Since one k-point can distort a defect in the small supercell, r²SCAN relaxed it there with 4 symmetric ones, and the force that one alone then leaves was taken out of the other two methods' relaxations. Its distances and stretching constants are given for the large supercell in r²SCAN, and for the small one in the other two. ", "In each of those, force constants were calculated for the guest and its first neighbours, and for any far-moved or spin-bearing atoms and their neighbours, by moves of ±0.02 Å, with symmetry used for equivalent atoms. HSE06 and PBEsol take the change from the small supercell to the large one from r²SCAN. Further out, to about 7 Å, the change in the force constants comes from the defect's strain and the pure crystal's third-order constants.", "Each phonon's rate of scattering is the T-matrix's, which holds to all orders for one defect in an endless crystal (after Mingo and others, 2010). It's averaged over the defect's orientations, multiplied by the concentration, and added to the phonon's other rates. A rate that is given for a frequency is a weighted mean over the phonons within about 12% of it, each scaled to it as the fourth power (or within about 20% and as the square, for the pure crystal's). So near a sharp resonance it can be far from the rate at that very frequency. Mass and bonds interfere, so their separate parts don't add up to the whole. A resonance here is a frequency at which one scattering channel's phase shift rises through an odd multiple of π/2, where that channel scatters as strongly as it can. It may be sharp or very broad, and is counted only if the shift goes on by at least 0.1π before it falls back. The shifts are found with the crystal's spectrum smoothed over about 0.2% of its highest frequency, so a resonance that needs a sharper feature of that spectrum, such as a flat band's edge, isn't counted. In 200 tests on coarser grids of frequencies and wavevectors, 96% gave the same result within 3%. In the others the lowest resonance moved by up to 60%, or was found on only one grid.", "The pure crystal was relaxed in each method, at 0 K and with no thermal expansion. HSE06's was relaxed in r²SCAN with the hybrid's change in the forces and stress added, as found in a supercell of 64 atoms.", "Its harmonic force constants come from moving each atom by ±0.02 Å, in r²SCAN in a supercell of 216 atoms. HSE06's and PBEsol's are those, plus the method's own difference from r²SCAN in 64 atoms. Each supercell has one k-point, away from Γ, and a cutoff of 420 eV. The dipoles' long-range part has VASP's Born charges in PBEsol, and the electronic permittivity in r²SCAN from our DFT code. It's multiplied by 0.97 in HSE06 and 0.83 in PBEsol, as fitted to their distant force constants.", "Its third- and fourth-order constants were fitted to the forces in small, randomly shaken supercells, in r²SCAN and in PBEsol. HSE06 has no fit of its own. It takes r²SCAN's, with the third order multiplied by 1.06, the ratio of the two methods' cubic forces in one shaken supercell.", "The conductivity is the lattice's alone, with three-phonon, four-phonon and natural isotope scattering, and is a mean over directions unless one is named. Relaxation times were summed over a mesh of 29,791 wavevectors, except in the three lowest branches, which our own script summed over 6,000 distinct ones that crowd towards Γ. There the three- and four-phonon rates are interpolated, with the three-phonon ones near Γ calculated on meshes two and four times as fine. For longer waves than were calculated, both are taken to fall as the square of the frequency. What the full solution of the Boltzmann equation adds to the relaxation times' result was taken from a mesh of 9,261 wavevectors, and the tunnelling between branches was added."], "known_error": "This method missed our pass mark against measurements at 300 K. For 11 impurities that give few free carriers, r²SCAN's added thermal resistivity is typically off by a factor of 1.6, either way, where the mark was 1.5. The worst three are off by 2.5 to 3, and the conductivity itself typically by 22%. Of 21 pairs of their samples that differ clearly, 15 are in the right order. A twelfth impurity gave no result. No interstitial is in that check. It's much worse for dopants that give free carriers. For five in Si, 3C-SiC and GaN, the measured added resistivity is typically four times r²SCAN's, and can be far more, probably because the carriers' own scattering is left out. So these values aren't those of a crystal with that many free carriers. The change in the force constants is cut off beyond the nearest atoms, in every method alike. Against r²SCAN's own forces for a frozen sound wave, on ten dopants, that put the bonds' part of the scattering off by about 10% in the middle of the acoustic band, and by a typical factor of 1.5 (2.7 at worst) at the lowest frequencies tested, either way. Against published calculations of 12 defects, r²SCAN's added resistivity is within 40% for nine. For three shallow dopants it's about two to four times smaller than theirs, which we haven't explained."}, "results": {"r²SCAN": {"mean_conductivity_at_300_K_without_free_carriers_W_per_m_K": {"pure": 788, "1e17 per cm³": 777, "1e18 per cm³": 711, "1e19 per cm³": 462, "1e20 per cm³": 145, "1e21 per cm³": 26.7}, "defects_per_cm3_that_lower_it_by": {"a tenth": 1e+18, "half": 1.6e+19}, "with_1e20_defects_per_cm3": {"fall_at_300_K_percent": 82, "added_thermal_resistivity_at_300_K_m_K_per_kW": 5.6, "conductivity_at_300_K_with_part_of_the_scattering_W_per_m_K": {"the change of the bonds alone, as if the guest had no mass": 150}, "other_conductivities_W_per_m_K": {"at 200 K": {"pure": 1530, "with_defects": 129}, "at 400 K": {"pure": 588, "with_defects": 158}, "at 600 K": {"pure": 414, "with_defects": 161}, "with boundaries that limit free paths to 20 nm, at 300 K": {"pure": 67.5, "with_defects": 46.6}, "with boundaries that limit free paths to 100 nm, at 300 K": {"pure": 216, "with_defects": 88.7}, "with boundaries that limit free paths to 1000 nm, at 300 K": {"pure": 535, "with_defects": 117}}, "below_which_half_of_the_heat_is_carried_by_relaxation_times_at_300_K": {"frequency_THz": {"pure": 11}, "free_path_nm": {"pure": 270}}, "mean_scattering_rates_of_phonons_at_300_K_per_ns": {"3 THz": {"by_the_defects": 70, "by_their_bonds_alone": 700, "in_the_pure_crystal": 5.4}, "4 THz": {"by_the_defects": 41, "by_their_bonds_alone": 69, "in_the_pure_crystal": 9.0}, "6 THz": {"by_the_defects": 700, "by_their_bonds_alone": 380, "in_the_pure_crystal": 19}, "8 THz": {"by_the_defects": 380, "by_their_bonds_alone": 360, "in_the_pure_crystal": 27}, "12 THz": {"by_the_defects": 310, "by_their_bonds_alone": 280, "in_the_pure_crystal": 39}, "16 THz": {"by_the_defects": 200, "by_their_bonds_alone": 180, "in_the_pure_crystal": 69}}}, "lowest_resonance": {"frequency_THz": 2.4}, "the_guest's_neighbours": [{"to": "2 B", "distance_Å": 1.79, "stretching_constant_eV_per_Å2": 18.9}, {"to": "1 B", "distance_Å": 1.82, "stretching_constant_eV_per_Å2": 17.2}, {"to": "1 B", "distance_Å": 1.83, "stretching_constant_eV_per_Å2": 16.0}, {"to": "2 N", "distance_Å": 1.89, "stretching_constant_eV_per_Å2": 18.6}, {"to": "1 N", "distance_Å": 1.94, "stretching_constant_eV_per_Å2": 15.6}, {"to": "1 N", "distance_Å": 1.96, "stretching_constant_eV_per_Å2": 12.3}, {"to": "1 N", "distance_Å": 1.98, "stretching_constant_eV_per_Å2": 12.1}, {"to": "1 N", "distance_Å": 2.0, "stretching_constant_eV_per_Å2": 10.8}], "principal_stiffnesses_against_moving_that_atom_alone_eV_per_Å2": {"Fe": [42.6, 49.9, 53.6]}}, "HSE06": {"mean_conductivity_at_300_K_without_free_carriers_W_per_m_K": {"pure": 879, "1e17 per cm³": 870, "1e18 per cm³": 804, "1e19 per cm³": 532, "1e20 per cm³": 188, "1e21 per cm³": 47.3}, "defects_per_cm3_that_lower_it_by": {"a tenth": 1.2e+18, "half": 1.7e+19}, "with_1e20_defects_per_cm3": {"fall_at_300_K_percent": 79, "added_thermal_resistivity_at_300_K_m_K_per_kW": 4.2, "conductivity_at_300_K_with_part_of_the_scattering_W_per_m_K": {"the change of the bonds alone, as if the guest had no mass": 208}, "other_conductivities_W_per_m_K": {"at 200 K": {"pure": 1720, "with_defects": 231}, "at 400 K": {"pure": 651, "with_defects": 187}, "at 600 K": {"pure": 460, "with_defects": 182}, "with boundaries that limit free paths to 20 nm, at 300 K": {"pure": 69.4, "with_defects": 48.5}, "with boundaries that limit free paths to 100 nm, at 300 K": {"pure": 226, "with_defects": 93.7}, "with boundaries that limit free paths to 1000 nm, at 300 K": {"pure": 579, "with_defects": 128}}, "below_which_half_of_the_heat_is_carried_by_relaxation_times_at_300_K": {"frequency_THz": {"pure": 11}, "free_path_nm": {"pure": 310}}, "mean_scattering_rates_of_phonons_at_300_K_per_ns": {"3 THz": {"by_the_defects": 13, "by_their_bonds_alone": 7.4, "in_the_pure_crystal": 4.7}, "4 THz": {"by_the_defects": 460, "by_their_bonds_alone": 48, "in_the_pure_crystal": 8.4}, "6 THz": {"by_the_defects": 560, "by_their_bonds_alone": 390, "in_the_pure_crystal": 16}, "8 THz": {"by_the_defects": 230, "by_their_bonds_alone": 430, "in_the_pure_crystal": 23}, "12 THz": {"by_the_defects": 300, "by_their_bonds_alone": 220, "in_the_pure_crystal": 35}, "16 THz": {"by_the_defects": 200, "by_their_bonds_alone": 170, "in_the_pure_crystal": 65}}}, "lowest_resonance": {"frequency_THz": 4.2}, "the_guest's_neighbours": [{"to": "2 B", "distance_Å": 1.77, "stretching_constant_eV_per_Å2": 20.0}, {"to": "2 B", "distance_Å": 1.8, "stretching_constant_eV_per_Å2": 17.7}, {"to": "1 N", "distance_Å": 1.87, "stretching_constant_eV_per_Å2": 21.6}, {"to": "1 N", "distance_Å": 1.88, "stretching_constant_eV_per_Å2": 19.8}, {"to": "1 N", "distance_Å": 1.92, "stretching_constant_eV_per_Å2": 17.6}, {"to": "3 N", "distance_Å": 1.95, "stretching_constant_eV_per_Å2": 13.7}], "principal_stiffnesses_against_moving_that_atom_alone_eV_per_Å2": {"Fe": [45.5, 54.0, 55.8]}}, "PBEsol": {"no_result": "Set in the endless crystal, the defect's force constants in PBEsol leave one distortion unstable, though the supercell showed no clear instability. So it lies too near an instability for harmonic scattering rates."}}, "agreement": "At 300 K, 1e20 of these defects per cm³ lower the mean conductivity by 82% in r²SCAN and 79% in HSE06. So the methods roughly agree on the added resistivity, whose largest value is 1.35 times the smallest. The lowest resonance is at 2.4 THz in r²SCAN and 4.2 THz in HSE06.", "structure": {"host": {"cell_in_Å": {"r²SCAN": {"a": 3.613}, "HSE06": {"a": 3.597}, "PBEsol": {"a": 3.607}}, "sites_in_r²SCAN": [["B", "4a", 0.0, 0.0, 0.0], ["N", "4c", 0.25, 0.25, 0.25]], "starting_structure": "a measured one from the Crystallography Open Database"}, "the_guest's_place_in_r²SCAN_as_fractions_of_the_cell": [0.219, 0.248, 0.764], "nearby_atoms_in_r²SCAN_in_Å_from_the_guest_with_x_along_a_and_y_in_the_plane_of_a_and_b": [["Fe", 0.0, 0.0, 0.0], ["B", -1.09, -1.19, 0.77], ["B", -0.71, 1.18, -1.14], ["B", 1.13, -0.97, -1.04], ["B", 1.15, 1.0, 1.03], ["N", 0.22, 0.12, 1.87], ["N", -1.88, -0.15, 0.03], ["N", 0.12, 0.03, -1.94], ["N", 0.05, -1.96, -0.05], ["N", 0.12, 1.97, -0.09], ["N", 2.0, 0.0, -0.04]]}, "notes": {"on all the methods": ["These values are for this defect alone, spread at random, with no clusters or precipitates. The higher concentrations may be far more than the crystal can dissolve.", "A charged defect comes with free carriers or with other defects that balance its charge, and their own scattering is left out, as is any heat that carriers conduct. For a shallow dopant, the free carriers can scatter more than the dopant does.", "The charge's pull on the ions is included only within the supercell. In 16 tests in r²SCAN, carrying it on to 11 Å by Coulomb's law typically raised the added resistivity by about 10% (from −4 to +21%), so it's probably a little low here, unless other charges screen that pull. The rates at the lowest frequencies typically rose by half, and at most nearly threefold, while some others fell. In 56 more tests it moved the lowest resonance by over 10% in about a tenth, and at most by a factor of two.", "Scattering by the defect's spin, or by its hopping between equivalent distortions, is left out.", "Spin–orbit coupling is left out.", "In r²SCAN, the added resistivity at 1e20 per cm³ changes by 0.99% without the finest mesh of wavevectors, by relaxation times.", "In the small supercell, one k-point leaves a force of up to 0.22 eV/Å in r²SCAN on the structure that was relaxed with several. So the defect feels its periodic images strongly there, and the other methods' differences from r²SCAN are less sure.", "The pure crystal's own force constants and scattering rates were calculated once beforehand, in 86 core-hours, which the runs below leave out.", "VASP prints its BRMIX warning once in a charged cell's first, rough run, since that starts from neutral atoms' density. That one is harmless."], "on r²SCAN": ["An atom beside the defect is held so loosely that it would move by 0.15 Å (root mean square) along its softest direction at 300 K, against 0.04 Å in the pure crystal. Harmonic force constants describe that poorly, so these values are rough."], "on HSE06": ["One distortion of the atoms around the defect is nearly unstable, with 4.4% of its stiffness in the pure crystal. Small errors in the force constants then matter much, so these values are rough."]}, "run_times": ["r²SCAN relaxation in VASP, 4 runs (65 to 217 atoms): 104 to 1,709 s each on 32 vCPUs (AMD EPYC, Intel Xeon).", "r²SCAN relaxation in VASP (65 atoms): 64 s on 16 vCPUs (Intel Xeon).", "r²SCAN force constants in VASP (65 atoms): 2,173 s on 16 vCPUs (AMD EPYC).", "the change in the force constants, and the supercell's stability, 4 runs: 1 to 2 s each on 4 vCPUs (AMD EPYC, Intel Xeon).", "r²SCAN force constants in VASP, 12 runs (217 atoms): 994 to 2,486 s each on 32 vCPUs (AMD EPYC, Intel Xeon).", "the T-matrix, and the Boltzmann equation in phono3py, 2 runs: 315 to 353 s each on 16 vCPUs (AMD EPYC).", "the scattering's phase shifts, for any resonances, 2 runs: 92 to 113 s each on 16 vCPUs (AMD EPYC).", "HSE06 relaxation in VASP (65 atoms): 593 s on 16 vCPUs (AMD EPYC).", "HSE06 single point, with the orbitals' phases, in VASP (65 atoms): 164 s on 16 vCPUs (AMD EPYC).", "HSE06 force constants in VASP, 2 runs (65 atoms): 3,866 to 8,263 s each on 16 vCPUs (AMD EPYC, Intel Xeon).", "PBEsol relaxation in VASP (65 atoms): 189 s on 16 vCPUs (AMD EPYC).", "PBEsol force constants in VASP (65 atoms): 1,519 s on 16 vCPUs (Intel Xeon).", "the T-matrix, and the Boltzmann equation in phono3py, with no result: 31 s on 16 vCPUs (AMD EPYC)."]}